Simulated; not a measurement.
{"formula": "Ga7AlSb8", "space_group": "F-43m", "property": "point defect", "of": {"defect": "Si on Ga's site", "site": ["Ga", "4a", 0, 0, 0]}, "method": {"name": "HSE06 supercell at one k-point, with the atoms relaxed from where r²SCAN+rVV10 left them after a search in PBEsol, and corrected for its size, with r²SCAN+rVV10's changes of energy in a larger supercell of 128 atoms", "program": "VASP 6.6.1, with our DFT code for the band gap and the permittivities, and pydefect 0.10.1 for the correction", "known_error": "Twenty donors' levels were 0.13 eV from measured ones on average, but the eight deeper than 0.1 eV were 0.3 off and the worst 1.2; those tests had no larger supercell and no relaxation in the hybrid."}, "notes": ["Only the nearest neighbours are listed, so longer bonds may be left out. An element's sites are numbered in the order in which the structure lists them.", "A shallow level's depth isn't the hybrid's own, since the model takes its mass and permittivity from the study in r²SCAN.", "The remaining notes are on the crystal's structure and ground state.", "Without spin–orbit coupling, a narrow gap in r²SCAN+rVV10 of a compound of Sb, Te, Hg or Tl can be too wide as well as too narrow.", "With spin–orbit coupling a gap in r²SCAN+rVV10 is usually too narrow, so it needn't be nearer the real one than the gap without."], "caution": "Some of these results are doubtful; see the notes after them.", "structure": {"cell": {"a": 12.222}, "sites": [["Ga", "4a", 0, 0, 0], ["Ga", "24g", 0.0002, 0.25, 0.25], ["Al", "4b", 0.5, 0.5, 0.5], ["Sb", "16e", 0.3746, 0.3746, 0.3746], ["Sb", "16e", 0.875, 0.875, 0.875]], "relaxed_in": "r²SCAN+rVV10", "starting_structure": "an ordered model of a disordered alloy, made by putting other elements into a structure from the Materials Project or the Crystallography Open Database and relaxing it with the learned potential PET-OMat"}, "values": {"host_band_gap_eV": 0.93, "stable_charges": [1, 0], "transition_levels": [{"charges": "+1/0", "above_valence_band_eV": 0.93, "below_conduction_band_eV": 0.0, "kind": "shallow donor"}]}, "ground_state": {"method": "r²SCAN+rVV10", "program": "our DFT code", "energy_above_hull_meV_per_atom": 1, "magnetic_order": "none"}, "notes_on_the_results": {"notes": ["Charges from +1 to −1 were calculated, in a supercell of 64 atoms whose images lie 12.2 Å apart. There, at one mean-value k-point, away from Γ, VASP relaxed 22 defect structures with PBEsol, and then, with r²SCAN+rVV10, the best at each charge that the defect held. A relaxation stops, often at its first step in the second functional, once it is predicted to gain under 4 meV more in the first or 8 meV in the second, and that gain is counted. One that runs out of steps may have up to 50 meV left. The size correction (after Kumagai and Oba) uses a static permittivity of 15.6. Each of two sites of Ga had its own search through the charges. The numbers here are for the site Ga1, on which the defect costs least in r²SCAN+rVV10, to within 0.05 eV, at a charge of +1.", "VASP then relaxed the perfect cell and three of the defect's structures in HSE06, on the same lattice but without dispersion forces. The perfect cell's atoms hardly moved. The valence-band top is the perfect cell's highest level, moved by r²SCAN's step from its k-point to the true top, and the gap of 0.9 eV is HSE06's by our DFT code. These values leave out spin–orbit coupling, which narrows the ground state's gap by 0.21 eV.", "With r²SCAN+rVV10, VASP also relaxed the states that are stable or nearly so in a larger supercell, of 128 atoms whose images lie 17.3 Å apart, and corrected them likewise. That changed their energies by +0.02 eV at +1. HSE06 wasn't run in that cell, and its energies at those charges are given the same changes.", "As the Fermi level rises through the gap, the defect's charge goes from +1 to 0. (+1/0) is shallow: no deeper state of its electron was found, and a hydrogen-like model with a calculated band mass of 0.11 free-electron masses binds it by under 0.01 eV. No negative state was found to be stable in the gap (though the crossing (+1/−1) lies only 0.38 eV inside the conduction band).", "Counting from the valence-band top, the study from r²SCAN+rVV10's energies, in the same gap, has (+1/0) shallow, under 0.01 eV from the conduction-band bottom by a hydrogen-like model.", "At a charge of +1, it has 4 Sb at 2.61 Å, where Ga had 4 Sb at 2.65 Å.", "At a charge of −1 it can rearrange, but the best such structure that was found misses being stable by 0.77 eV where it comes nearest: it has 3 Sb at 2.62 Å and 3 Ga at 3.15 Å, where Ga had 4 Sb at 2.65 Å (of which 1 Sb is now 4.01 Å away), and lies 1.7 Å off the site.", "In HSE06 some of the charge is in a band at a charge of 0, so that state is left out.", "The defect's own relaxation in HSE06 gained 0.00 eV at +1 and 0.01 eV at −1.", "At a charge of −1 the extra electrons spread widely from each of the search's usual starting structures that settled in PBEsol, whose conduction band lies too low. So three distorted starting structures were relaxed again at a k-point where that band lies 0.77 eV higher. The lowest structure that kept those electrons localised was relaxed in r²SCAN+rVV10 at the usual k-point, and kept them there too.", "The levels on the other site are only for information, and are from r²SCAN+rVV10's energies in the first supercell, counted from HSE06's valence-band top. On Ga2 it costs 0.01 eV more in mid-gap, and has (+1/0) shallow, under 0.01 eV from the conduction-band bottom by a hydrogen-like model.", "These further numbers aren't settled. A state at a charge of 0 isn't counted, since some of the charge is in a band. If it is counted, then by HSE06's own states, at +1, 0 and −1, (+1/0) lies 0.05 eV inside the conduction band. The energy of so spread an electron depends on the cell. At its one k-point, the perfect crystal's lowest empty level lies 0.37 eV above the conduction-band bottom, and the electron gains up to 0.07 eV by exchange with itself."]}, "run_times": {"this_property": ["Our DFT code, r²SCAN single point, 2 runs (16 atoms): 11 s (3×3×3 k-mesh) and 19 s (5×5×5 k-mesh) on 4 vCPUs (AMD EPYC).", "Our DFT code, r²SCAN single point with band energies (16 atoms, 4×4×4 k-mesh, bands at 32 k-points): 13 s on 16 vCPUs (AMD EPYC).", "Our DFT code, r²SCAN single point with band energies, 3 runs (16 atoms, 4×4×4 k-mesh): from 15 s (bands at 4 k-points) to 25 s (bands at 11 k-points) on 4 vCPUs (AMD EPYC), summing to 61 s.", "Our DFT code, HSE06 single point with band energies (16 atoms, 4×4×4 k-mesh, bands at 1 k-point): 1.8 min on 16 vCPUs (AMD EPYC).", "Our DFT code, r²SCAN DFPT Γ-point phonons, permittivity and Born charges with their ground state (16 atoms, 5×5×5 k-mesh, further k-points of its own for the field's response): 2.7 min on 16 vCPUs (AMD EPYC).", "pydefect, finite-size charge corrections, 25 runs: 2 to 4 s each on 4 vCPUs, summing to 74 s.", "Its runs, timed or not, include those on the perfect crystal, and the semilocal search for the defect's structures."]}}